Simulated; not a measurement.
{"formula": "Ti7SiN8", "space_group": "Fm-3m", "property": "dilute substitutional solute", "of": {"solute": "Cu"}, "method": {"name": "r²SCAN supercell, relaxed in a fixed cell and corrected for its strain", "program": "dft", "known_error": "In pure non-magnetic metals, plain r²SCAN missed 22 measured heats of solution by 0.13 eV on average and up to 0.5, 32 changes of volume by 0.6 Å³ and up to 3.8, with transition metals' the worst, and 18 bindings with a vacancy by 0.07 eV and up to 0.2, and all three heats at saturation were 0.3 to 0.7 eV too high; no compound was checked."}, "notes": ["One atom of Cu took the place of one of Si or Ti or N in a supercell of 96 atoms that repeats every 10.3 Å, and the atoms were relaxed in the fixed cell. Each of five unlike sites was calculated.", "No site between the atoms was calculated. Each relaxation kept its starting symmetry, so a lower form with less would have been missed. Zero-point motion and the entropy of vibrations are left out.", "An element's sites are numbered in the order in which the structure lists them."], "structure": {"cell": {"a": 8.403}, "sites": [["Ti", "4a", 0, 0, 0], ["Ti", "24d", 0, 0.25, 0.25], ["Si", "4b", 0.5, 0.5, 0.5], ["N", "8c", 0.25, 0.25, 0.25], ["N", "24e", 0.2688, 0, 0]], "relaxed_in": "r²SCAN", "starting_structure": "an ordered model of a disordered alloy, made by putting other elements into a structure from the Materials Project or the Crystallography Open Database and relaxing it with the learned potential PET-OMat"}, "values": {"replaces": "Si", "heat_of_solution_from_its_element_eV": -0.13, "chemical_potential_of_the_replaced_atom_for_that_heat_from_its_element_eV": 0.0, "heat_of_solution_at_saturation_eV": -0.03, "change_of_volume_Å3_per_solute_atom": 3.1}, "ground_state": {"method": "r²SCAN", "program": "dft", "energy_above_hull_meV_per_atom": 175, "magnetic_order": "none"}, "notes_on_the_results": {"notes": ["Its heat of solution on Si is −0.13 eV, counted from fcc Cu (space group Fm-3m), so dissolving it gives off heat. That is for the growth of the host that favours the solute most, with a chemical potential, counted from the element at 0 K, of 0.00 eV for Si, in equilibrium with solid Si₃N₄ from the Materials Project and solid TiN from the Materials Project. It would be 1.39 eV on Ti1, 2.78 eV on Ti2, 4.07 eV on N2 and 4.58 eV on N1, in the growth that favours each. At saturation the heat on Si is −0.03 eV, with chemical potentials, counted from the elements at 0 K, of −0.10 eV for Cu and 0.00 eV for Si, in equilibrium with solid Si₃N₄ from the Materials Project, solid TiN from the Materials Project and solid Cu₄Si from our own calculations. That heat depends on how stable solid Cu₄Si really is, for which only a predicted structure was used. With little or no cost even then, it may dissolve far beyond the dilute limit, or form a compound that isn't listed. The host lies 175 meV per atom above its competing phases, which set the chemical potentials. Its own atoms' are on average that much higher, and one element's may be several times that, which would shift the heats.", "Relaxing moves the nearest atoms: 6 N by 0.26 Å outwards on average. By the cell's stress and the host's bulk modulus, each atom of Cu would swell the crystal by 3.1 Å³, or 34% of a mean atom's volume. The Cu has next to no moment."]}, "run_times": {"this_property": ["Choice of a supercell: 2 s on 16 vCPUs (AMD EPYC).", "r²SCAN single point, 3 runs (16 atoms, 1,152 k-points): 61 to 81 s each on 4 vCPUs (AMD EPYC), summing to 3.4 min.", "r²SCAN single point, 10 runs (96 atoms): from 57 s (3×3×3 k-mesh, spin-polarised) to 4.4 min (192 k-points) on 16 vCPUs (AMD EPYC), summing to 26 min.", "r²SCAN relaxation in a fixed cell, 10 runs (96 atoms, 3×3×3 k-mesh): from 45 s (4 steps) to 3.4 min (10 steps) on 16 vCPUs (AMD EPYC), summing to 14 min.", "Together these used 11 vCPU-hours.", "Its runs, timed or not, include those on the perfect crystal, but not any shared ones behind its elements' energies and its competing phases."]}}